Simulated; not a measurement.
{"formula": "Ag2BeSnTe4", "space_group": "I-42m", "property": "Seebeck coefficient against doping and temperature", "of": {"carriers": "holes"}, "method": {"name": "Boltzmann equation at a constant relaxation time, on r²SCAN's bands with spin–orbit coupling and without rVV10", "program": "The DFT code and BoltzTraP2 26.3.1", "known_error": "In our tests on six undoped semimetals at 300 K, it had the wrong sign in four, and missed the measured coefficients by 9 to 177 μV/K. In later tests with the DFT code on ScAs and WSi₂, whose bands overlap by over 1 eV, it had the right signs, and missed their small coefficients by up to 7 μV/K. Our only test on a doped crystal whose bands overlap by over 0.1 eV in r²SCAN was Cu₃SbSe₄, which is really a semiconductor, and there it missed measured coefficients by up to 340 μV/K."}, "notes": ["BoltzTraP2 interpolated the bands from 575 k-points that symmetry leaves distinct, and misses further points near the edges by about 1 meV.", "Each mass is that of one parabolic band with as many holes and the same conductivity or Seebeck coefficient. Those are of the holes alone, and count the undoped crystal's own among them.", "The values without an axis are for grains of all orientations side by side.", "While one sign of carrier conducts, the coefficient depends on how the relaxation time changes with energy, and not on its length. The second set of values has scattering in proportion to the density of states, which in doped crystals missed measurements by more, nearly always falling short, and sometimes had the wrong sign. Among undoped semimetals it had the measured sign in CoSi, NbP, NbAs, TaAs and ScAs, but on r²SCAN's bands not in Fe₂VAl.", "Doping only moves the Fermi level in the static crystal's bands, which is crude at 10²¹ per cm³. Phonon drag and polarons are left out, and whether the crystal can be so doped or so heated isn't calculated.", "The remaining notes are on the crystal's structure and ground state.", "r²SCAN+rVV10 puts Cu's and Ag's filled d levels too high, so such a compound's gap is typically 0.6 to 1.1 eV too narrow, and can close."], "caution": "Some of these results are doubtful; see the notes after them.", "values": {"net_doping_per_cm3": [1e+18, 1e+19, 1e+20, 1e+21], "seebeck_coefficient_microvolt_per_K": {"300 K": [-2, 2, 31, 46], "600 K": [-9, -5, 35, 82], "900 K": [-9, -6, 27, 104]}, "seebeck_coefficient_with_scattering_by_density_of_states_microvolt_per_K": {"300 K": [-35, -31, 4, -13], "600 K": [-36, -34, -17, 2], "900 K": [-33, -33, -26, 8]}, "seebeck_coefficient_by_axis_microvolt_per_K": {"a": {"300 K": [-17, -13, 20, 51], "600 K": [-32, -28, 14, 88], "900 K": [-36, -32, 2, 108]}, "c": {"300 K": [58, 59, 60, 33], "600 K": [103, 104, 106, 67], "900 K": [136, 136, 136, 94]}}, "conductivity_over_relaxation_time_1e18_per_ohm_m_s": {"300 K": [8.5, 8.6, 9.4, 40], "600 K": [12, 12, 12, 39], "900 K": [16, 16, 16, 37]}, "conductivity_over_relaxation_time_by_axis_1e18_per_ohm_m_s": {"a": {"300 K": [10, 10, 11, 45], "600 K": [15, 14, 14, 43], "900 K": [21, 21, 20, 42]}, "c": {"300 K": [5.1, 5.3, 7.2, 32], "600 K": [6.1, 6.3, 8.1, 30], "900 K": [7.5, 7.7, 9.2, 28]}}, "undoped_seebeck_coefficient_microvolt_per_K": {"300 K": -3, "600 K": -9, "900 K": -10}, "undoped_seebeck_coefficient_with_scattering_by_density_of_states_microvolt_per_K": {"300 K": -35, "600 K": -36, "900 K": -33}, "undoped_seebeck_coefficient_by_axis_microvolt_per_K": {"a": {"300 K": -18, "600 K": -33, "900 K": -36}, "c": {"300 K": 58, "600 K": 103, "900 K": 136}}, "undoped_conductivity_over_relaxation_time_1e18_per_ohm_m_s": {"300 K": 8.5, "600 K": 12, "900 K": 16}, "undoped_conductivity_over_relaxation_time_by_axis_1e18_per_ohm_m_s": {"a": {"300 K": 10, "600 K": 15, "900 K": 21}, "c": {"300 K": 5.1, "600 K": 6.1, "900 K": 7.5}}, "undoped_carriers_of_each_sign_per_cm3": {"300 K": 6.1e+19, "600 K": 9.5e+19, "900 K": 1.5e+20}, "fermi_level_below_the_valence_band_top_eV": {"300 K": [0.08, 0.08, 0.12, 0.35], "600 K": [0.07, 0.07, 0.11, 0.33], "900 K": [0.06, 0.06, 0.1, 0.3]}, "conductivity_mass_in_electron_masses": {"300 K": [0.54, 0.54, 0.56, 0.7], "600 K": [0.58, 0.59, 0.6, 0.73], "900 K": [0.65, 0.65, 0.66, 0.78]}, "seebeck_mass_in_electron_masses": {"300 K": [0.92, 0.93, 0.92, 1.6], "600 K": [0.98, 0.98, 1.0, 1.5], "900 K": [1.1, 1.1, 1.2, 1.4]}, "highest_power_factor_over_relaxation_time_1e10_W_per_m_K2_s": {"300 K": 8.8, "600 K": 26, "900 K": 41}, "doping_at_that_power_factor_per_cm3": {"300 K": 1e+21, "600 K": 1e+21, "900 K": 1e+21}, "seebeck_coefficient_at_that_power_factor_microvolt_per_K": {"300 K": 46, "600 K": 82, "900 K": 104}, "overlap_of_these_bands_eV": 0.19}, "structure": {"cell": {"a": 6.051, "c": 13.025}, "sites": [["Ag", "4d", 0, 0.5, 0.25], ["Be", "2a", 0, 0, 0], ["Sn", "2b", 0, 0, 0.5], ["Te", "8i", 0.226, 0.226, 0.1182]], "relaxed_in": "r²SCAN+rVV10", "starting_structure": "a calculated one, made by putting other elements into a structure from the Materials Project or the Crystallography Open Database and relaxing it with the learned potential PET-OMat"}, "ground_state": {"method": "r²SCAN+rVV10", "program": "dft", "energy_above_hull_meV_per_atom": 59, "magnetic_order": "none"}, "notes_on_the_results": {"notes": ["The undoped crystal's own electrons and holes change the coefficient by 10 μV/K or more up to 10²⁰ per cm³ at 300 K, up to 10²⁰ at 600 K and up to 10²¹ at 900 K, and the second set's often at heavier doping and lower temperature too. Those values, of which some even have their sign reversed, hang on the overlap, and on giving electrons and holes the same relaxation time. r²SCAN can close a real gap.", "The bands have an overlap of 0.19 eV, against an overlap of 0.12 eV without spin–orbit coupling. A narrow gap or an overlap can change much with the method, and these results with it.", "Within 0.3 eV of their top, the valence bands have maxima at a point near k = (0, 0, 0.19) (2 valleys) and at Γ (one valley, 0.21 eV lower). Here k is in the reciprocal axes of the conventional cell. Valleys with a barrier of under 15 meV between them count as one.", "If the real crystal has a gap, even HSE06 may leave it too narrow or closed, since the structure was relaxed without one, which can move the bonds that set it.", "The undoped values hang on the overlap, and the coefficient above all on the assumption that electrons and holes have the same relaxation time.", "The highest power factor is sought among the dopings of 10¹⁷ to 10²¹ per cm³ that give the coefficient the carriers' own sign, and leave the Fermi level within 0.5 eV of the overlap. At 300, 600 and 900 K it is still rising at one of those limits. At 300 and 600 K its coefficient is under 100 μV/K in size, so the carriers' own conduction of heat would leave a poor thermoelectric."]}, "run_times": {"this_property": ["r²SCAN single point, 2 runs (8 atoms): 9 s (36 k-points) and 18 s (392 k-points) on 4 vCPUs (AMD EPYC).", "r²SCAN single point with band energies, 2 runs (8 atoms, 200 k-points): 16 s (bands at 11 k-points) and 27 s (bands at 99 k-points) on 4 vCPUs (AMD EPYC).", "r²SCAN single point with band energies (8 atoms, 200 k-points, bands at 278 k-points): 23 s on 16 vCPUs (AMD EPYC).", "r²SCAN+SOC single point with band energies, 4 runs (8 atoms, 245 k-points): from 31 s (bands at 22 k-points) to 1.7 min (bands at 224 k-points) on 16 vCPUs (AMD EPYC), summing to 4.5 min.", "BoltzTraP2, band interpolation and Boltzmann transport (8 atoms, 8 bands, 575 irreducible k-points): 12 s on 4 vCPUs (AMD EPYC).", "BoltzTraP2, band interpolation and search for valleys (8 atoms, 8 bands, 575 irreducible k-points): 12 s on 4 vCPUs (AMD EPYC).", "Together these used 84 vCPU-minutes."]}}